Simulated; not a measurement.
{"formula": "B2TeO6", "space_group": "P2_1/c", "property": "Bader charges", "method": {"name": "r²SCAN, with Bader's analysis of the density", "program": "our DFT code", "known_error": "In our tests on over 100 crystals, our DFT code's and VASP's mean charges of an element differed by 0.01 e in the median, and by about 0.3 e at most, in perchlorates, where our DFT code's match a calculation with all the electrons."}, "notes": ["Sites are numbered by element in the order of the structure's list, and are given only where an element's atoms differ by 0.05 e or more.", "A Bader charge is not an oxidation state: in a salt it's usually smaller, and in an alloy it also counts how the atoms share the space.", "Our own script averages the atoms' charges, and gives any maximum of the density on a bond between two like atoms of a non-metal or metalloid to those atoms.", "The values leave out spin–orbit coupling.", "The remaining notes are on the crystal's structure and ground state.", "The gap in r²SCAN is typically 20 to 30% too narrow, by our tests."], "structure": {"cell": {"a": 5.195, "b": 8.737, "c": 11.064, "beta": 101.9}, "sites": [["B", "4e", 0.0004, 0.2213, 0.1151], ["B", "4e", 0.4483, 0.6238, 0.1364], ["Te", "4e", 0.4349, 0.7083, 0.8674], ["O", "4e", 0.0789, 0.6314, 0.8612], ["O", "4e", 0.2161, 0.6235, 0.4048], ["O", "4e", 0.2493, 0.1739, 0.1156], ["O", "4e", 0.3557, 0.7441, 0.1944], ["O", "4e", 0.4395, 0.0202, 0.6846], ["O", "4e", 0.4428, 0.1507, 0.4641]], "relaxed_in": "r²SCAN", "starting_structure": "a calculated one from the Alexandria database"}, "values": {"mean_charges_e": {"B": 2.42, "Te": 3.53, "O": -1.4}, "charges_of_unlike_sites_e": {"O1": -1.39, "O2": -1.35, "O3": -1.4, "O4": -1.41, "O5": -1.39, "O6": -1.44}, "mean_basin_volumes_Å3": {"B": 1.7, "Te": 8.5, "O": 16.9}}, "ground_state": {"method": "r²SCAN", "program": "our DFT code", "energy_above_hull_meV_per_atom": 114, "magnetic_order": "none"}, "notes_on_the_results": {"notes": ["The basins leave out 8% of the cell, where the density is under 0.001 electrons per bohr³."]}, "run_times": {"this_property": ["Our DFT code, r²SCAN single point with Bader charges (36 atoms, 84 k-points): 26 s on 16 vCPUs (Intel Xeon)."]}}